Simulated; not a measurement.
{"formula": "Rb3CuMg2Cl9", "space_group": "C2/m", "property": "refractive index and optical absorption", "method": {"name": "r²SCAN+rVV10 by independent particles, moved to HSE06's gap, without excitons, local fields, phonons or spin–orbit coupling", "program": "dft", "known_error": "We have no test on magnets, and in our tests on 54 other crystals with direct gaps over 1.2 eV, it missed the refractive index measured below the gap by 3% on average."}, "notes": ["The onsets share the error of HSE06's gap. In our tests on 44 magnetic insulators of 3d metals, HSE06 missed the measured gap, mostly an edge of absorption, by 0.7 eV on average, and was usually too wide.", "The remaining notes are on the crystal's structure and ground state.", "Without a U, the gap in r²SCAN+rVV10 of a compound with moments on an open d shell can be several times too narrow.", "r²SCAN+rVV10 can choose the wrong magnetic order, or give one to a crystal that really has none."], "caution": "Some of these results are doubtful; see the notes after them.", "values": {"refractive_index_at_long_wavelengths": 1.74, "electronic_permittivity": 3.02, "refractive_index_at_589_nm": 1.8, "refractive_index_at_589_nm_by_polarisation": {"at 23° from c": 1.77, "along b": 1.77, "at 25° from a": 1.85}, "birefringence_at_long_wavelengths": 0.052, "birefringence_at_589_nm": 0.078, "abbe_number": null, "onset_of_direct_absorption_at_1_per_μm_eV": 2.71, "onset_above_band_gap_eV": 0.37, "onset_of_direct_absorption_at_10_per_μm_eV": 3.19, "direct_absorption_at_589_nm_per_μm": 0, "efficiency_of_an_ideal_solar_cell_0.5_μm_thick_by_direct_absorption_percent": 8.0}, "structure": {"cell": {"a": 12.05, "b": 7.031, "c": 8.555, "beta": 91.39}, "sites": [["Rb", "2a", 0, 0, 0], ["Rb", "4i", 0.3385, 0, 0.3333], ["Cu", "2c", 0, 0, 0.5], ["Mg", "4i", 0.3326, 0, 0.8314], ["Cl", "2b", 0, 0.5, 0], ["Cl", "4e", 0.25, 0.25, 0], ["Cl", "4i", 0.1481, 0, 0.6696], ["Cl", "8j", 0.0933, 0.2513, 0.3388]], "relaxed_in": "r²SCAN+rVV10", "starting_structure": "a calculated one from the Alexandria database"}, "ground_state": {"method": "r²SCAN+rVV10", "program": "dft", "energy_above_hull_meV_per_atom": 32, "magnetic_order": "antiferromagnetic"}, "notes_on_the_results": {"notes": ["Every transition is moved up by 1.82 eV, which makes the least direct gap 2.34 eV, as in HSE06. That is also its band gap, to within 0.02 eV.", "The transition across r²SCAN+rVV10's least direct gap is forbidden or nearly so: its Kane energy 2|p|²/m is under 0.01 eV. No transition at that point up to 3.0 eV higher has a mean Kane energy of 1 eV.", "Direct absorption that is under 1 per μm, but can still matter in a thick piece, begins at the least direct gap of 2.34 eV.", "Some polarisation reaches 1 per μm at 2.68 eV, and at 2.99 eV all of them do, a spread of 0.31 eV. The first polarisation lies along b and the last along c, 90° apart. In between, the strongest absorption falls back to 1.1 per μm, at 2.83 eV.", "Up to 9 eV, the mean ε₂, smoothed by 0.1 eV, has peaks of 1.4 at 3.5 eV, 0.48 at 4.9 eV and 0.60 at 5.6 eV.", "The mean index rises by 0.0686 from 656 to 486 nm, for an Abbe number of 11.6, which doesn't count, since the crystal absorbs at or near those wavelengths.", "Sunlight (AM1.5G) offers 8.5 mA/cm² above the band gap of 2.33 eV, of which a film 500 nm thick on a mirror, with no reflection at its front, absorbs 4.3. With only the radiative loss of a perfect absorber with that gap, a film's efficiency would be 8.0%. That is as uncertain as the absorption near the edge.", "The shift exceeds the gap that it corrects, so the strength of the absorption near the edge is uncertain. Where that absorption is strong, the index is uncertain too, even at long wavelengths. In a magnet one shift for all transitions is crude, and those within an ion's own shell, which colour many such crystals, are missing.", "The remaining notes are on the crystal's structure and ground state.", "The crystal's relaxation began in space group P-3m1 with 15 atoms in the primitive cell, and didn't keep that symmetry.", "Against the structure on which the magnetic orders were first compared, the lowest one's relaxation strains the crystal by up to 1.4% and shifts atoms by up to 0.21 Å."]}, "run_times": {"this_property": ["HSE06 single point with band energies (30 atoms, 12 k-points, bands at 6 k-points, spin-polarised): 98 s on 32 vCPUs (Intel Xeon).", "r²SCAN+rVV10 single point with independent-particle optics (30 atoms, 72 k-points, 262 bands, k·p interpolation between the k-points, spin-polarised): 2.5 min on 16 vCPUs (Intel Xeon).", "r²SCAN+rVV10 single point with independent-particle optics (30 atoms, 72 k-points, 1 k-point for the optics, 44 empty bands, spin-polarised): 2.4 min on 16 vCPUs (Intel Xeon).", "Together these used 2.2 vCPU-hours."]}}